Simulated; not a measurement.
{"formula": "Ce4Mn4O11", "space_group": "Pm", "property": "band gap", "method": {"name": "HSE06, without phonons or spin–orbit coupling", "program": "dft", "known_error": "In our tests on 44 magnetic insulators of 3d metals, HSE06 missed the measured gap, mostly an edge of absorption, by 0.7 eV on average, and was usually too wide."}, "notes": ["The least direct gap is taken within one spin.", "HSE06 can hold up moments and open a false gap in a compound that is really a metal, as many with one d electron or a mixed valence are.", "Coordinates of k are in the reciprocal axes of the conventional cell.", "The remaining notes are on the crystal's structure and ground state.", "r²SCAN+U can choose the wrong magnetic order, or give one to a crystal that really has none."], "caution": "The crystal's structure or ground state is in some doubt; see the notes after the results.", "structure": {"cell": {"a": 5.525, "b": 7.918, "c": 5.708, "beta": 90.32}, "sites": [["Ce", "1a", 0, 0, 0], ["Ce", "1a", 0.4735, 0, 0.5038], ["Ce", "1b", 0.4936, 0.5, 0.5893], ["Ce", "1b", 0.9559, 0.5, 0.1062], ["Mn", "2c", 0.484, 0.2421, 0.045], ["Mn", "2c", 0.9804, 0.2513, 0.5481], ["O", "1a", 0.5912, 0, 0.0883], ["O", "1a", 0.8834, 0, 0.5807], ["O", "1b", 0.0795, 0.5, 0.5175], ["O", "2c", 0.1965, 0.2095, 0.2346], ["O", "2c", 0.2902, 0.2075, 0.7657], ["O", "2c", 0.6691, 0.3136, 0.3201], ["O", "2c", 0.7497, 0.313, 0.851]], "relaxed_in": "r²SCAN+U (U = 1 eV on Ce and 1.7 eV on Mn)", "starting_structure": "a calculated one from the Open Quantum Materials Database"}, "values": {"band_gap_eV": 1.83, "gap_type": "indirect, but nearly direct", "valence_top_at": "zone-boundary point k = (0.5, 0.5, 0)", "conduction_bottom_at": "zone-boundary point k = (0, 0.5, 0.5)", "least_direct_gap_eV": 1.85, "least_direct_gap_at": "zone-boundary point k = (0, 0.5, 0.5)", "sizes_of_the_largest_moments_within_atomic_spheres_μB": {"Mn": 4.05, "Ce": 0.94}}, "ground_state": {"method": "r²SCAN+U", "program": "dft", "energy_above_hull_meV_per_atom": 93, "band_gap_eV": 0.34, "magnetic_order": "ferrimagnetic", "kind_of_order_is_decided_in_this_method": false}, "notes_on_the_results": {"notes": ["Both edges belong to the majority spin.", "The remaining notes are on the crystal's structure and ground state.", "One compound that might be among its lowest competing phases, Ce₁₆O₂₇ (from the Materials Project, space group P1, with 86 atoms in its primitive cell), went uncalculated, so the energy above the hull may be too low.", "The magnetic order is undecided, since the lowest states are too close to rank with confidence.", "An order of the f orbitals shifts atoms by up to 0.02 Å, which is averaged out in the structure that is given."]}, "run_times": {"this_property": ["HSE06 single point with band energies, with its SCF unconverged, 2 runs (19 atoms, 36 k-points, bands at 7 k-points, spin-polarised): 1.7 to 2.1 min each on 16 vCPUs (AMD EPYC).", "PBEsol+U single point, 2 runs (19 atoms, 12 k-points, spin-polarised): 39 s to 5.4 min each on 4 vCPUs (Intel Xeon 6975P-C).", "PBEsol+U search for the lowest filling of the orbitals (19 atoms, 12 k-points, spin-polarised, light settings): 23 min on 4 vCPUs (AMD EPYC 7R43).", "HSE06 single point with band energies (19 atoms, 36 k-points, bands at 7 k-points, spin-polarised): 89 min on 16 vCPUs (Intel Xeon).", "Together these used 27 vCPU-hours."]}}